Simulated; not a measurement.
{"formula": "SrLa2Ir9", "space_group": "R-3m", "property": "Mössbauer parameters", "of": {"nucleus": "193Ir"}, "method": {"name": "r²SCAN", "program": "dft", "known_error": "These runs use's own PAW data, which differ from the ground state's."}, "notes": ["Spin–orbit coupling is left out, which can move the gradients at and beside Ir. In our tests it moved some heavy elements' by next to nothing, and Bi's in Bi₂Se₃ by over half."], "structure": {"cell": {"a": 5.402, "c": 26.43}, "sites": [["Sr", "3a", 0, 0, 0], ["La", "6c", 0, 0, 0.1385], ["Ir", "3b", 0, 0, 0.5], ["Ir", "6c", 0, 0, 0.3306], ["Ir", "18h", 0.1633, 0.8367, 0.4131]], "relaxed_in": "r²SCAN", "starting_structure": "a calculated one from the Alexandria database"}, "values": {"sites": {"Ir1": {"isomer_shift_mm_per_s": 1.01, "quadrupole_splitting_mm_per_s": -3.12, "Vzz_1e21_V_per_m2": -20.2, "asymmetry": 0, "Vzz_axis": "along c"}, "Ir2": {"isomer_shift_mm_per_s": 0.6, "quadrupole_splitting_mm_per_s": -3.05, "Vzz_1e21_V_per_m2": -19.8, "asymmetry": 0, "Vzz_axis": "along c"}, "Ir3": {"isomer_shift_mm_per_s": 1.11, "quadrupole_splitting_mm_per_s": -2.78, "Vzz_1e21_V_per_m2": -17.8, "asymmetry": 0.31, "Vzz_axis": "at 32° to its shortest bond (to Ir)"}}, "mean_isomer_shift_mm_per_s": 0.98}, "ground_state": {"method": "r²SCAN", "program": "dft", "energy_above_hull_meV_per_atom": 28, "magnetic_order": "none"}, "notes_on_the_results": {"notes": ["The parameters are for atoms at rest. Velocities are for the γ ray of 73 keV. The splitting has the sign of eQVzz, for the ground level's tabulated quadrupole moment Q of +751 mb (Stone, IAEA, INDC(NDS)-0833, 2021). A site's number counts its element's sites in the structure's order.", "By Löwdin's projections in the DFT code, Ir1's d orbitals hold 7.96 electrons, and dxy + dx²−y² − (dxz + dyz)/2 − dz² is +0.28, with z along the axis of Vzz; Ir2's d orbitals hold 7.93 electrons, and dxy + dx²−y² − (dxz + dyz)/2 − dz² is +0.34, with z along the axis of Vzz; Ir3's d orbitals hold 7.91 electrons, and dxy + dx²−y² − (dxz + dyz)/2 − dz² is +0.25, with z along the axis of Vzz. These counts move charge from anions to cations, so they compare only between sites with like neighbours, and to about 0.03 electron. A positive imbalance makes Vzz more positive, but uneven p orbitals, which aren't counted, often outweigh it.", "The isomer shift is against Ir metal, from the density at the nucleus by a straight line that is fitted to the measured shifts of 7 sites. So few sites make the known error itself unsure, and five of them are complex ions, which we calculated in salts of our own choice."]}, "run_times": {"this_property": ["r²SCAN single point with electric field gradients (12 atoms, 864 k-points): 2.3 min on 4 vCPUs (Intel Xeon).", "r²SCAN single point with electric field gradients on a coarser k-mesh as a check (12 atoms, 500 k-points): 2.4 min on 4 vCPUs (Intel Xeon).", "r²SCAN single point (12 atoms, 500 k-points): 31 s on 4 vCPUs (AMD EPYC).", "Together these used 21 vCPU-minutes."]}}